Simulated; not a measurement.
{"reaction": "Zr(OMe)4 + H2O → Zr(OH)(OMe)3 + MeOH", "what": "Exchange of OMe in tetramethoxozirconium with H2O, in the gas", "ligands": {"OMe": "methoxo", "OH": "hydroxo"}, "about": "Each species is calculated as one uncharged molecule in vacuum, in its lowest form found, whatever its form in a real solid, liquid or vapour. Molecules are chosen to fill series, and some have never been made.", "series": ["Exchange of OMe in M(OMe)4 with H2O, in the gas", "Exchange of X in ZrX4 with H2O, in the gas", "Exchange of OMe in Zr(OMe)4 with a co-reactant, in the gas"], "method": {"program": "The DFT code, in Gaussian basis sets, with all electrons and scalar relativity (X2C).", "structures": "Shapes, conformers and spins were searched with the learned potential OrbMol-v2. The lowest few of each spin were then relaxed in PBE0-D3(BJ), which also gave the harmonic vibrations. That used x2c-TZVPPall on C and H, and the energies' basis on other atoms.", "energies": "Single points on those structures, each with a search for lower electronic states, in x2c-TZVPPall (quadruple zeta from K on) with added diffuse functions, and with no counterpoise correction. Open shells are unrestricted, and so is a singlet where that lowers it. Each species has the spin that is lowest in ωB97M-V, which is the main method. ωB97M(2) is a double hybrid.", "CCSD(T)": "On restricted Hartree–Fock orbitals, in x2c-TZVPPall, plus MP2's change on going to x2c-QZVPPall with added diffuse functions. Hf to Hg instead have cc-pwCVTZ-PP and cc-pwCVQZ-PP, with core potentials. The valence is correlated, with any shells just under it, and the rest is frozen. It isn't extrapolated to a complete basis.", "thermal_terms": "An ideal gas at 1 bar, of rigid rotors with PBE0-D3(BJ)'s unscaled harmonic vibrations. The entropy of modes under about 100 cm⁻¹ is damped by Grimme's formula. Only one conformer counts, so entropies and free energies of floppy molecules are rough. All the methods share these terms, and the spin–orbit shift.", "charges_and_bond_orders": "Intrinsic charges and spin populations come from the DFT code's own form of intrinsic atomic orbitals, and bond orders are Wiberg–Mayer indices in similar orbitals.", "spin_orbit_coupling": "Its shift is that of self-consistent two-component PBE0, in a triple-zeta basis with spin–orbit core potentials on heavy atoms. A light degenerate radical has its first-order lowering instead, and a free F, Cl or Br atom has its hydride's shift plus that lowering (an atom's from the DFT code's built-in PBE atom)."}, "check_against_measurements": "This reaction counts as unchecked, as the check had too few cases like it. On 30 measured exchange enthalpies (nearly all the mean, per ligand, of replacing all of a centre's halides, methyls or hydrides with HF or water), ωB97M-V is off by a mean of 5 kJ/mol (11%), and passes the marks that were set beforehand.", "check_of_the_search": "Of 139 random reactions that were searched again, with 2.5 times the effort and other random starts, 0 of 263 species and 2 of 32 saddles came out over 4 kJ/mol lower. The largest fall in a barrier was 41 kJ/mol (13%). The reaction enthalpies moved by a mean of 0.1 kJ/mol (0.04%). That leaves out 1 whose repeat hadn't ended.", "products_less_reactants": {"enthalpy_at_298_K_kJ_per_mol": {"ωB97M-V": 8.0, "PBE0-D3(BJ)": 10.7, "r²SCAN-D4": 10.4, "ωB97M(2)": 10.3, "CCSD(T)": 11.8}, "agreement": "The 5 values agree on its sign. They span 4 kJ/mol, or 47% of ωB97M-V's.", "its_parts_kJ_per_mol": {"ωB97M-V electronic energy": 8.6, "spin–orbit shift": 0.0, "PBE0-D3(BJ) zero-point energy": 0.6, "heating to 298 K": -1.2}, "PBE0-D3(BJ)_entropy_at_298_K_J_per_mol_K": 44, "ωB97M-V_Gibbs_energy_at_1_bar_kJ_per_mol": {"298 K": -5, "500 K": -15, "700 K": -25}, "D3(BJ)_dispersion's_part_of_PBE0's_value_kJ_per_mol": 2.3}, "barrier": {"path": "One step, in the reactant's spin, in which one molecule of the co-reactant binds to the centre, and passes a hydrogen to the leaving ligand's donor atom. No other mechanism was searched, and one may be faster. Any complex of the two reactants isn't calculated here. Where a Lewis acid meets a base such as NH3 or H2O, the barrier from their complex can be higher by 100 kJ/mol or more.", "search": "It's the lowest found in 40 tries with the learned potential OrbMol-v2, refined in PBE0-D3(BJ). Only the potential's own saddle, which lies close by, was followed downhill to both sides.", "check_against_measurements": "This kind of step is unchecked, as the check had no such case. A check on 9 measured activation energies (of β-hydride elimination from alkyls of B, Al and Ga, and of the decay of SiH4, Si2H6 and GeH4) missed its marks, as only 5 gave a saddle in PBE0. With ωB97M-V added for such saddles, 9 of the same cases give one, and ωB97M-V is off by a mean of 10 kJ/mol (6.3%), and most on Si2H6, whose saddle lies under its products. Its changes between like molecules are 83% off, and too few are clear for a verdict.", "notes": ["The saddle lies below the separate reactants, which first bind to each other.", "In enthalpy the saddle lies below the separate products, so parting those takes more than this barrier."], "from_the_separate_reactants_to_the_saddle_without_tunnelling": {"enthalpy_at_298_K_kJ_per_mol": {"ωB97M-V": -7.2, "PBE0-D3(BJ)": -10.1, "r²SCAN-D4": -18.7, "ωB97M(2)": -5.1, "CCSD(T)": -6.2}, "agreement": "The 5 values agree on its sign. They span 14 kJ/mol, or 188% of ωB97M-V's.", "its_parts_kJ_per_mol": {"ωB97M-V electronic energy": -0.7, "spin–orbit shift": 0.0, "PBE0-D3(BJ) zero-point energy": -0.1, "heating to 298 K": -6.4}, "PBE0-D3(BJ)_entropy_at_298_K_J_per_mol_K": -140, "ωB97M-V_Gibbs_energy_at_1_bar_kJ_per_mol": {"298 K": 34, "500 K": 62, "700 K": 89}, "D3(BJ)_dispersion's_part_of_PBE0's_value_kJ_per_mol": -10.0}, "saddle_in_PBE0-D3(BJ)": {"imaginary_wavenumber_cm⁻¹": 771, "breaking": [{"bond": "O–H", "length_Å": 1.214, "order": 0.4}, {"bond": "Zr–O", "length_Å": 2.187, "order": 0.43}], "forming": [{"bond": "O–H", "length_Å": 1.184, "order": 0.42}, {"bond": "Zr–O", "length_Å": 2.224, "order": 0.41}], "moving_hydrogen's_intrinsic_charge_e": 0.38, "centre's_intrinsic_charge_e": 1.64, "atoms_Å": "Zr 0.000 0.000 0.000; C -1.572 0.951 2.782; O -0.823 0.039 2.026; H -2.622 0.967 2.470; H -1.532 0.688 3.843; H -1.162 1.956 2.660; C -1.218 -1.050 -2.823; O -0.521 -0.413 -1.810; H -0.529 -1.563 -3.502; H -1.913 -1.793 -2.415; H -1.796 -0.329 -3.411; C 3.190 -0.695 0.036; O 1.820 -0.564 0.209; H 3.423 -1.081 -0.963; H 3.601 -1.391 0.775; H 3.694 0.269 0.158; C -0.275 3.289 -0.129; O -0.055 1.926 -0.039; H 0.638 3.846 0.109; H -0.589 3.567 -1.142; H -1.058 3.611 0.567; O -1.232 -1.725 0.672; H -1.221 -1.012 1.654; H -0.946 -2.633 0.761"}}, "rates": {"method": "Transition-state theory for this one path, with no tunnelling or recrossing, for a free precursor molecule in 100 Pa of the co-reactant. It's capped where the step or its reverse would outrun the collisions of hard spheres 5 Å across. Where the two bind by over about 90 kJ/mol, most of the precursor can be held as their complex, and reacts more slowly than this. It's the forward rate alone, in the high-pressure limit, so a small molecule at a reactor's pressure can be far slower, and a surface far faster. The rates aren't checked against measurements, and an error of 10 kJ/mol changes one 8-fold at 300 °C. The methods share their entropies, whose error can be tenfold too, and isn't in the spread.", "200 °C": {"log10_of_the_rate_per_s": {"ωB97M-V": 3.5, "PBE0-D3(BJ)": 3.9, "r²SCAN-D4": 4.8, "ωB97M(2)": 3.3, "CCSD(T)": 3.4}, "spread_across_methods_in_powers_of_ten": 1.5, "in_ωB97M-V": {"set_by": "the saddle", "ΔH_kJ_per_mol": -7, "log10_of_the_prefactor_of_exp(−ΔH/RT)_per_s": 2.8}}, "300 °C": {"log10_of_the_rate_per_s": {"ωB97M-V": 3.5, "PBE0-D3(BJ)": 3.8, "r²SCAN-D4": 4.6, "ωB97M(2)": 3.3, "CCSD(T)": 3.4}, "spread_across_methods_in_powers_of_ten": 1.2, "in_ωB97M-V": {"set_by": "the saddle", "ΔH_kJ_per_mol": -7, "log10_of_the_prefactor_of_exp(−ΔH/RT)_per_s": 2.9}}, "400 °C": {"log10_of_the_rate_per_s": {"ωB97M-V": 3.5, "PBE0-D3(BJ)": 3.8, "r²SCAN-D4": 4.4, "ωB97M(2)": 3.4, "CCSD(T)": 3.5}, "spread_across_methods_in_powers_of_ten": 1.0, "in_ωB97M-V": {"set_by": "the saddle", "ΔH_kJ_per_mol": -6, "log10_of_the_prefactor_of_exp(−ΔH/RT)_per_s": 3.1}}}, "species": [{"species": "Zr(OMe)4", "name": "tetramethoxozirconium", "formula": "C4H12O4Zr", "spin": "singlet", "starts_relaxed": {"by the learned potential": 32, "by DFT, until clearly higher": 1}, "in_PBE0-D3(BJ)": {"bonds_to_the_centre": [{"ligand": "OMe", "count": 4, "distances_Å": {"Zr–O": 1.925}, "bond_order": 0.95, "relaxed_force_constant_N_per_m": 377, "ligand's_intrinsic_charge_e": -0.4}], "angles_degrees": {"O–Zr–O": [109, 110]}, "centre's_charge_e": {"intrinsic": 1.61, "Bader": 2.65}, "dipole_moment_D": 0.03, "highest_filled_level_eV": -7.53, "orbital_gap_eV": 7.26, "zero_point_energy_kJ_per_mol": 433.3, "entropy_at_298_K_J_per_mol_K": 524, "strongest_harmonic_infrared_bands_[cm⁻¹,km/mol]": [[217, 103], [521, 440], [1214, 2109], [3001, 506], [3067, 322]], "atoms_Å": "Zr 0.000 0.000 0.000; C -1.742 -0.353 2.793; O -1.010 -0.211 1.626; H -2.672 -0.900 2.606; H -1.169 -0.903 3.548; H -2.002 0.626 3.211; C -1.536 -1.560 -2.483; O -0.898 -0.911 -1.440; H -0.898 -2.345 -2.902; H -2.468 -2.024 -2.142; H -1.782 -0.857 -3.287; C 3.031 -1.268 0.408; O 1.761 -0.743 0.234; H 3.212 -2.089 -0.294; H 3.156 -1.656 1.424; H 3.796 -0.502 0.240; C 0.242 3.221 -0.722; O 0.145 1.873 -0.421; H 1.284 3.504 -0.905; H -0.339 3.462 -1.619; H -0.137 3.833 0.103"}}, {"species": "H2O", "name": "water", "formula": "H2O", "smiles": "O", "spin": "singlet"}, {"species": "Zr(OH)(OMe)3", "name": "hydroxotrimethoxozirconium", "formula": "C3H10O4Zr", "spin": "singlet", "starts_relaxed": {"by the learned potential": 32, "by DFT, until clearly higher": 1}, "in_PBE0-D3(BJ)": {"bonds_to_the_centre": [{"ligand": "OH", "count": 1, "distances_Å": {"Zr–O": 1.933}, "bond_order": 0.95, "relaxed_force_constant_N_per_m": 285, "ligand's_intrinsic_charge_e": -0.44}, {"ligand": "OMe", "count": 3, "distances_Å": {"Zr–O": 1.922}, "bond_order": 0.96, "relaxed_force_constant_N_per_m": 379, "ligand's_intrinsic_charge_e": -0.4}], "angles_degrees": {"O–Zr–O": [109, 110]}, "centre's_charge_e": {"intrinsic": 1.63, "Bader": 2.67}, "dipole_moment_D": 0.17, "highest_filled_level_eV": -7.56, "orbital_gap_eV": 7.26, "zero_point_energy_kJ_per_mol": 355.4, "entropy_at_298_K_J_per_mol_K": 518, "strongest_harmonic_infrared_bands_[cm⁻¹,km/mol]": [[523, 290], [681, 234], [1214, 1438], [3003, 367], [3069, 238]], "atoms_Å": "Zr 0.000 0.000 0.000; O -0.600 0.401 -1.793; H -0.976 0.635 -2.633; C -1.207 -2.929 0.950; O -0.699 -1.703 0.552; H -1.885 -2.811 1.802; H -1.764 -3.402 0.134; H -0.400 -3.607 1.248; C 3.306 -0.100 0.062; O 1.922 -0.058 0.039; H 3.659 -1.041 0.498; H 3.711 0.725 0.658; H 3.714 -0.020 -0.951; C -1.051 2.319 2.110; O -0.618 1.355 1.215; H -1.636 3.090 1.597; H -1.682 1.875 2.887; H -0.201 2.806 2.600"}}, {"species": "MeOH", "name": "methanol", "formula": "CH4O", "smiles": "CO", "spin": "singlet"}], "run_times": ["search over shapes, conformers and spins, with the learned potential OrbMol-v2, 4 runs (3 to 21 atoms): 13 to 118 s each on 4 vCPUs (AMD EPYC).", "PBE0-D3(BJ) relaxations and vibrations, in the DFT code, 2 runs (18 to 21 atoms): 187 to 233 s each on 8 vCPUs (AMD EPYC).", "single points in four functionals, with PBE0's charges and bond orders, in the DFT code, 3 runs (18 to 24 atoms): 103 to 230 s each on 8 vCPUs (AMD EPYC).", "PBE0-D3(BJ) relaxations and vibrations, in the DFT code, 2 runs (3 to 6 atoms): 7 to 16 s each on 4 vCPUs (AMD EPYC).", "single points in four functionals, with PBE0's charges and bond orders, in the DFT code, 2 runs (3 to 6 atoms): 13 to 20 s each on 4 vCPUs (AMD EPYC).", "PBE0 single points without and with spin–orbit coupling, in the DFT code, 3 runs (18 to 24 atoms): 14 to 20 s each on 8 vCPUs (AMD EPYC).", "CCSD(T) in a triple-zeta basis, and MP2 in a quadruple-zeta one, in the DFT code (21 atoms): 537 s on 32 vCPUs (AMD EPYC).", "PBE0 single points without and with spin–orbit coupling, in the DFT code, 2 runs (3 to 6 atoms): 3 to 7 s each on 4 vCPUs (AMD EPYC).", "CCSD(T) in a triple-zeta basis, and MP2 in a quadruple-zeta one, in the DFT code, 2 runs (3 to 6 atoms): 3 to 5 s each on 4 vCPUs (AMD EPYC).", "CCSD(T) in a triple-zeta basis, and MP2 in a quadruple-zeta one, in the DFT code (18 atoms): 526 s on 16 vCPUs (AMD EPYC).", "search for the saddle point, with the learned potential OrbMol-v2 (24 atoms): 589 s on 4 vCPUs (AMD EPYC).", "PBE0-D3(BJ) saddle search and vibrations, in the DFT code (24 atoms): 320 s on 8 vCPUs (AMD EPYC).", "CCSD(T) in a triple-zeta basis, and MP2 in a quadruple-zeta one, in the DFT code (24 atoms): 29 s on one H200."]}